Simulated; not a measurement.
{"material": "amorphous SiO₂/largely crystalline HfO₂ with an oxide layer of 75% Sc and 25% Gd", "family": "dipole layers between amorphous silica and largely crystalline hafnia", "design": {"dopant": "Sc", "codopant": "Gd", "share": 25}, "added_cations_1e14_per_cm2": {"Gd": 1.81, "Sc": 5.44}, "method": "Learned potentials made this structure. NEP89 quenched the two films, and PET-MAD relaxed them, and then, with every mass set to 25 u, melted the middle of the stack at 5000 K, held it at 3200 K for 4.5 ps, cooled it to 1400 K in 9 ps and then to 100 K, and relaxed it. r²SCAN in VASP at 420 eV (PAW, Γ point, dipole correction) then relaxed it for up to 12 steps, towards 0.12 eV/Å. Atoms tagged 0 stayed where the potentials put them, and those tagged 2 moved as one body. A threshold shift is the vacuum step of a blank, which is the same stack with a layer of HfO₂, less this stack's. The learned potential is poor for open 4f shells, so it melted Y in place of Gd, and only the DFT relaxation tells the two apart. There Gd is trivalent, with its 4f electrons held in the core, so their levels are left out of the gap. Our DFT code has no PAW file of Eu, Gd or Yb with 4f in the core, so VASP calculated these cells. The undoped ones are our DFT code's.", "check_against_measurements": "This method missed its check: for six elements, differences between mean shifts were 0.32 V off, where 0.25 was allowed and predicting no change gives 0.44. That supports a large change's direction, and not its size. The other quantities are unchecked. Measured with Gd alone, in other stacks: about −0.35 V from a cap of unknown dose, though +0.11 V without the gate's silicon overlayer (Caraveo-Frescas et al., Applied Physics Letters, 2012). Measured with Sc alone, in other stacks: −0.05 V for a whole film of its oxide, with fixed charge taken out (Adachi et al., ECS Transactions 11(4), 157, 2007).", "limits": "There is no silicon channel, gate metal or fixed charge, and the layer was put at the interface by hand. The potentials have no explicit long-range electrostatics. PET-MAD's energies favour large dipoles more than r²SCAN's do, so it probably exaggerates differences between layers. The slab's free faces can set its gap. The melt's height is fixed by an assumed volume for each oxide, which the added thickness mostly repeats.", "note": "This is one small glass. Its step scatters from glass to glass by 0.6 to 1.2 V, depending on the layer, so only the mean of many is a prediction. A state's shares are of its weight inside VASP's PAW spheres, and another division would give other shares.", "zero_of_the_shifts": "The blank only adds HfO₂ to HfO₂, which should shift nothing, yet its vacuum step lies 0.26 ± 0.05 V from that of the stack with no layer, for an unknown cause. So the zero of these shifts is unsure by about that much, and those from the blank were mostly more negative than the measured ones.", "threshold_shift_of_all_cells_V": {"mean": -0.302, "standard_error": 0.073, "cells": 128, "mean_from_the_stack_with_no_layer": -0.037}, "r2SCAN": {"vacuum_step_hafnia_less_silica_eV": -1.263, "slab_gap_eV": 4.209, "highest_filled_state_shares": {"O": 0.93, "Si": 0.0, "Hf": 0.02, "Sc": 0.04, "Gd": 0.01}, "lowest_empty_state_shares": {"O": 0.15, "Si": 0.0, "Hf": 0.85, "Sc": 0.0, "Gd": 0.0}, "threshold_shift_V": -0.103, "largest_force_left_eV_per_angstrom": 0.604, "dopants": {"Gd": {"effective_coordination_number": 4.73, "oxygen_bond_angstrom": 2.266, "share_of_its_oxygens_on_Si": 0.55, "share_of_its_oxygens_on_Hf": 0.27}, "Sc": {"effective_coordination_number": 4.42, "oxygen_bond_angstrom": 2.049, "share_of_its_oxygens_on_Si": 0.38, "share_of_its_oxygens_on_Hf": 0.52}}, "Si_O_Si_bridges": 43, "oxygens_on_one_Si": 10, "O_O_bonds": 0}, "structure_from_the_learned_potentials": {"cell_angstrom": [10.5, 10.5, 29.0], "elements": "O O O O O Si Si O Si Si Si Si O O O O O O Si O O O Si O Si Si O Si Si O O O O O O Si O O O O Si O O O O Si Si Si O O O Si Si Si O O O O O O O Si O O O Si O O Si Si O O Hf O O O Hf Hf O O O O Hf O O Hf O O Hf O Hf O O O Hf O O O O O Hf Hf O O O O O O O Hf O O O O O O O Hf Hf Hf Hf O O O O O Hf O O Hf Hf O O Hf Hf O O Hf Hf O Hf Hf O O Sc O Gd O Sc O O Gd O Sc Sc Sc O O O Sc O O O O", "tags": "00011101110100101100001110110011101000110001010010101100001001111000111112211211212111211122221112222112222221121112112221112222221211211211122111111111111111111111", "positions_angstrom": [[0.65, 7.372, 8.716], [7.923, 1.244, 8.944], [8.606, 9.774, 5.931], [3.328, 3.658, 10.6], [2.524, 0.3, 11.433], [8.044, 6.612, 10.008], [7.054, 9.508, 6.374], [6.8, 6.197, 10.976], [8.01, 2.857, 9.294], [3.904, 6.67, 15.07], [3.577, 5.791, 7.306], [3.002, 9.973, 12.77], [9.646, 9.429, 8.239], [1.666, 3.479, 5.379], [8.853, 7.996, 10.232], [0.365, 2.667, 7.478], [10.117, 4.241, 12.401], [2.342, 6.072, 11.371], [6.63, 6.561, 7.109], [2.725, 1.775, 7.001], [2.504, 6.864, 6.707], [7.392, 6.573, 8.554], [4.009, 3.366, 12.048], [10.486, 0.913, 11.299], [6.499, 4.627, 11.326], [6.426, 0.661, 8.682], [5.606, 0.432, 10.064], [10.05, 4.274, 10.775], [10.016, 9.482, 6.671], [9.395, 3.806, 5.607], [9.247, 2.957, 10.299], [9.159, 5.489, 10.228], [4.68, 10.098, 12.643], [0.58, 0.2, 6.488], [7.042, 0.208, 12.272], [1.262, 1.297, 7.491], [8.175, 3.65, 7.92], [7.003, 2.709, 5.68], [5.081, 4.639, 12.097], [7.473, 4.249, 12.56], [0.353, 3.848, 6.331], [1.536, 0.612, 8.919], [5.041, 6.431, 7.398], [5.021, 2.088, 11.993], [3.737, 4.37, 6.561], [1.99, 7.026, 12.664], [5.783, 1.675, 5.99], [3.136, 2.977, 5.996], [6.739, 3.58, 10.093], [4.432, 2.27, 5.262], [2.972, 3.329, 13.231], [7.929, 3.869, 6.333], [2.423, 4.944, 10.199], [1.185, 0.224, 10.502], [6.676, 9.743, 7.947], [6.801, 7.912, 6.204], [5.627, 1.62, 7.624], [6.175, 0.134, 5.548], [2.603, 6.339, 14.04], [0.434, 5.36, 6.948], [0.163, 8.031, 6.254], [10.201, 8.476, 9.428], [0.713, 9.16, 10.45], [5.22, 7.19, 14.22], [2.802, 8.401, 12.469], [0.928, 6.899, 7.16], [2.892, 5.455, 8.738], [7.207, 5.324, 6.222], [5.584, 0.617, 11.686], [8.848, 3.751, 13.313], [0.945, 4.328, 10.036], [0.439, 7.29, 12.959], [10.315, 2.6, 17.788], [1.622, 0.124, 21.725], [10.366, 8.229, 23.735], [5.317, 3.759, 18.095], [6.868, 7.675, 17.581], [3.369, 1.54, 22.208], [1.612, 6.952, 18.218], [10.32, 1.293, 20.056], [6.87, 0.17, 23.679], [3.534, 7.766, 16.187], [10.367, 6.789, 22.211], [5.089, 6.574, 18.041], [0.373, 4.009, 16.507], [8.638, 5.161, 19.656], [5.118, 7.903, 21.921], [3.313, 9.294, 19.902], [1.719, 0.089, 19.51], [5.435, 8.97, 18.427], [5.118, 9.376, 23.31], [8.629, 5.375, 21.725], [3.368, 0.171, 23.681], [8.615, 7.901, 21.923], [3.593, 2.522, 18.109], [3.463, 1.384, 20.0], [6.962, 3.881, 20.025], [6.864, 8.229, 23.738], [5.118, 2.654, 21.918], [6.87, 5.419, 23.68], [5.119, 4.126, 23.308], [1.56, 5.461, 19.628], [7.121, 6.16, 16.204], [10.371, 5.42, 23.685], [3.369, 5.421, 23.683], [3.369, 8.231, 23.735], [8.63, 0.123, 21.725], [1.621, 5.373, 21.726], [10.371, 0.169, 23.683], [10.271, 7.834, 17.907], [0.014, 4.134, 19.33], [8.619, 2.652, 21.923], [3.44, 6.55, 20.063], [2.428, 9.824, 17.66], [10.464, 1.293, 16.171], [1.618, 7.902, 21.924], [8.708, 6.466, 18.105], [3.502, 7.966, 18.226], [3.367, 6.791, 22.21], [6.866, 6.79, 22.211], [1.619, 9.376, 23.31], [6.874, 6.457, 20.011], [10.407, 9.187, 16.386], [1.6, 1.748, 18.282], [5.123, 0.127, 21.724], [10.37, 2.979, 23.732], [8.619, 9.375, 23.31], [6.867, 2.98, 23.734], [1.621, 2.652, 21.921], [1.621, 4.125, 23.31], [8.85, 10.467, 19.619], [3.371, 2.98, 23.734], [8.361, 8.942, 18.378], [5.149, 5.274, 19.528], [6.868, 1.542, 22.209], [10.289, 6.567, 20.123], [7.114, 9.064, 16.064], [8.622, 4.125, 23.309], [4.998, 10.463, 19.635], [6.925, 0.987, 20.049], [6.878, 2.549, 18.565], [10.37, 1.538, 22.208], [5.12, 5.376, 21.724], [3.058, 4.186, 19.126], [1.808, 0.435, 16.062], [8.862, 2.198, 13.593], [6.618, 8.983, 13.956], [5.246, 1.266, 18.092], [6.776, 5.797, 14.354], [7.913, 7.278, 13.722], [10.174, 6.774, 16.028], [2.329, 4.054, 15.106], [2.985, 2.261, 16.218], [8.922, 10.386, 16.194], [9.037, 0.59, 12.575], [9.091, 5.197, 16.444], [8.535, 1.196, 17.962], [0.127, 9.345, 19.344], [8.598, 4.596, 14.643], [9.762, 7.863, 14.403], [4.128, 5.151, 15.579], [8.92, 9.81, 14.134], [2.406, 10.427, 14.186], [8.422, 3.768, 17.88]]}, "structure_after_r2SCAN": {"cell_angstrom": [10.5, 10.5, 29.0], "elements": "O O O O O Si Si O Si Si Si Si O O O O O O Si O O O Si O Si Si O Si Si O O O O O O Si O O O O Si O O O O Si Si Si O O O Si Si Si O O O O O O O Si O O O Si O O Si Si O O Hf O O O Hf Hf O O O O Hf O O Hf O O Hf O Hf O O O Hf O O O O O Hf Hf O O O O O O O Hf O O O O O O O Hf Hf Hf Hf O O O O O Hf O O Hf Hf O O Hf Hf O O Hf Hf O Hf Hf O O Sc O Gd O Sc O O Gd O Sc Sc Sc O O O Sc O O O O", "tags": "00011101110100101100001110110011101000110001010010101100001001111000111112211211212111211122221112222112222221121112112221112222221211211211122111111111111111111111", "positions_angstrom": [[0.65, 7.372, 8.716], [7.923, 1.244, 8.944], [8.606, 9.774, 5.931], [3.53, 3.475, 10.432], [2.851, 0.064, 11.229], [8.15, 6.524, 9.962], [7.054, 9.508, 6.374], [7.01, 6.118, 11.043], [8.056, 2.839, 9.285], [4.477, 6.69, 14.86], [3.577, 5.791, 7.306], [3.375, 9.783, 12.572], [9.646, 9.429, 8.239], [1.666, 3.479, 5.379], [8.913, 7.92, 10.23], [0.365, 2.667, 7.478], [10.211, 4.211, 12.281], [2.611, 5.832, 11.36], [6.63, 6.561, 7.109], [2.725, 1.775, 7.001], [2.504, 6.864, 6.707], [7.392, 6.573, 8.554], [4.168, 3.257, 11.925], [11.025, 1.24, 11.422], [6.634, 4.574, 11.395], [6.426, 0.661, 8.682], [5.654, 0.407, 10.06], [10.168, 4.188, 10.667], [10.016, 9.482, 6.671], [9.395, 3.806, 5.607], [9.337, 2.859, 10.248], [9.291, 5.392, 10.042], [5.028, 10.006, 12.574], [0.58, 0.2, 6.488], [7.363, 0.275, 12.118], [1.262, 1.297, 7.491], [8.175, 3.65, 7.92], [7.003, 2.709, 5.68], [5.162, 4.575, 12.023], [7.584, 4.153, 12.65], [0.353, 3.848, 6.331], [1.536, 0.612, 8.919], [5.041, 6.431, 7.398], [5.244, 2.038, 12.014], [3.737, 4.37, 6.561], [2.409, 6.901, 12.56], [5.783, 1.675, 5.99], [3.136, 2.977, 5.996], [6.844, 3.546, 10.142], [4.432, 2.27, 5.262], [3.054, 3.196, 13.046], [7.929, 3.869, 6.333], [2.577, 4.766, 10.152], [1.399, 0.258, 10.509], [6.676, 9.743, 7.947], [6.801, 7.912, 6.204], [5.627, 1.62, 7.624], [6.175, 0.134, 5.548], [3.113, 6.322, 13.941], [0.434, 5.36, 6.948], [0.163, 8.031, 6.254], [10.215, 8.494, 9.435], [0.558, 9.327, 10.52], [5.752, 7.238, 13.996], [3.248, 8.222, 12.199], [0.928, 6.899, 7.16], [2.892, 5.455, 8.738], [7.207, 5.324, 6.222], [5.846, 0.592, 11.658], [9.043, 3.666, 13.271], [1.091, 4.176, 9.994], [0.881, 7.228, 12.837], [11.027, 2.601, 17.633], [2.383, 0.146, 21.443], [11.127, 8.251, 23.453], [6.056, 3.765, 17.86], [7.583, 7.69, 17.499], [4.13, 1.562, 21.926], [2.314, 6.997, 17.993], [11.066, 1.348, 19.781], [7.632, 0.193, 23.398], [4.142, 7.757, 16.006], [11.128, 6.811, 21.929], [5.758, 6.598, 17.814], [1.076, 4.069, 16.396], [9.397, 5.157, 19.409], [5.879, 7.926, 21.639], [4.049, 9.34, 19.658], [2.463, 0.122, 19.259], [6.13, 8.988, 18.196], [5.88, 9.399, 23.028], [9.391, 5.397, 21.443], [4.13, 0.193, 23.399], [9.376, 7.923, 21.641], [4.336, 2.527, 17.845], [4.219, 1.422, 19.731], [7.689, 3.918, 19.782], [7.626, 8.252, 23.456], [5.879, 2.677, 21.636], [7.631, 5.442, 23.398], [5.88, 4.148, 23.026], [2.289, 5.493, 19.368], [7.786, 6.205, 16.158], [11.132, 5.442, 23.403], [4.13, 5.444, 23.401], [4.13, 8.253, 23.454], [9.391, 0.146, 21.443], [2.382, 5.396, 21.444], [11.132, 0.191, 23.401], [10.975, 7.884, 17.678], [0.751, 4.151, 19.142], [9.38, 2.674, 21.641], [4.16, 6.564, 19.813], [3.132, 9.836, 17.434], [11.156, 1.414, 15.931], [2.379, 7.924, 21.642], [9.501, 6.46, 17.902], [4.2, 7.984, 18.018], [4.128, 6.813, 21.928], [7.627, 6.813, 21.929], [2.38, 9.398, 23.028], [7.601, 6.505, 19.694], [10.986, 9.28, 16.176], [2.345, 1.769, 18.03], [5.884, 0.15, 21.443], [11.132, 3.002, 23.45], [9.38, 9.397, 23.028], [7.628, 3.003, 23.452], [2.382, 2.674, 21.639], [2.382, 4.148, 23.028], [9.589, 10.491, 19.369], [4.132, 3.002, 23.452], [9.051, 8.87, 18.359], [5.862, 5.289, 19.258], [7.629, 1.564, 21.927], [11.048, 6.594, 19.873], [7.866, 9.091, 15.945], [9.383, 4.148, 23.028], [5.736, 10.494, 19.373], [7.661, 1.03, 19.799], [7.607, 2.576, 18.34], [11.131, 1.561, 21.926], [5.881, 5.398, 21.442], [3.773, 4.235, 18.771], [2.425, 0.425, 15.846], [9.087, 2.114, 13.585], [7.161, 8.988, 13.848], [5.989, 1.282, 17.832], [7.229, 5.786, 14.377], [8.432, 7.252, 13.686], [10.865, 6.823, 15.83], [2.919, 4.071, 14.991], [3.724, 2.242, 15.971], [9.576, 10.564, 15.838], [9.389, 0.653, 12.346], [9.8, 5.225, 16.252], [9.255, 1.198, 17.724], [0.868, 9.422, 19.057], [8.978, 4.517, 14.607], [10.275, 7.931, 14.272], [4.868, 5.172, 15.292], [9.452, 9.856, 13.855], [2.744, 10.221, 13.974], [9.168, 3.768, 17.694]]}, "run_times": ["melt and quench of 2 cells with the learned potential PET-MAD, 64 runs (164 atoms): 2,049 to 6,253 s each on 4 vCPUs (AMD EPYC, Intel Xeon).", "r²SCAN relaxation in VASP, 128 runs (164 atoms): 1,185 to 4,456 s each on 16 vCPUs (AMD EPYC, Intel Xeon).", "HSE06 single point in VASP, 4 runs (164 atoms): 1,251 to 1,996 s each on 16 vCPUs (AMD EPYC, Intel Xeon)."]}